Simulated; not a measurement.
{"material": "Cs4Au7Sn2", "space_group": "R-3m (166)", "method": "Plane-wave PAW DFT in our DFT code, on a perfect, fully ordered crystal, which may really be disordered, or stable only at another pressure or temperature. The main method, r²SCAN, relaxed it at 0 K within its space group, and searched its primitive cell for a lower electronic or magnetic state. Its Fermi surface is in r²SCAN, PBEsol, LAK (the meta-GGA of Lebeda, Aschebrock and Kümmel), HSE06 and r²SCAN with spin–orbit coupling, all from that structure and any moments, with no further search. Spin–orbit coupling is left out unless it's named. The interpolated bands were cut into sheets at a row of energies, for a thermal mean at 295 K, and Chambers's formula was summed over the electrons' semiclassical orbits on them, without magnetic breakdown. Except in any section on phonons, the scattering isn't calculated. Every state is assumed to have either the same mean free path λ or the same relaxation time, whose size then cancels from the weak-field Hall coefficient.", "definitions": "The Hall tensor R is that of E = (R B) × J, and is negative for electrons. Its mean is a third of its trace. The Hall density is 1/|eR|, from that mean, and counts the carriers only for a single round pocket. ρλ is the resistivity times an equal path, and its mean is that of the mean conductivity. The Hall mobility is the size of the mean R over the mean resistivity, so in an anisotropic metal it mixes directions. It's left out where the anisotropy is extreme, or puts it above the mobility for every choice of axes. The ballistic conductance is per area of the named plane. x lies along a, y in the plane of a and b, and z at right angles to both.", "tests": "Our tests, as shares of a Hall tensor's largest component (or of 0.5e-10 m³/C, if that is more), for assumed scattering: in the main method, finer meshes and sheets moved about 4,000 metals' tensors at 0 K by a median 0.3%, about one in 100 by over 10%, and the worst by 56%. Our own sum over the triangles stands in for the orbits where the usual sheets failed, where ρλ differs over tenfold between directions, or where the tensors at 0 and 295 K lie very far apart. In PBEsol, VASP with BoltzTraP2 repeated 131 cells of up to 8 atoms within a median 2.5% for equal paths and 5% for equal times, though a tenth were over about 20% off, and the worst 73%. The finer settings moved the mean transverse magnetoresistance at 100 T nm by a median 0.3% of itself and up to 20%, where it's over 0.001%. HSE06's k-mesh is twice as coarse as the others', and neither it nor the phonons' meshes were tested.", "lab_check": "Our Hall coefficients missed their lab check, which was fixed beforehand for equal paths. In 15 nonmagnetic compounds at room temperature, two of them silicides and none an aluminide, the main method's differed from the measured ones by a median 59%, with one sign wrong, and 5 of 14 elements' signs were wrong too. For equal times the compounds' differed by 57%, with no sign wrong. With the phonons' own scattering they differed by 39%, with no sign wrong, in the 14 that gave a value. Most of the measurements are of films or were read off figures, and three doubtful ones were left out. Other studies of three of our worst misses, which we looked for only afterwards, differ from those used by up to tenfold and lie nearer to ours, so these figures may overstate our errors up to twofold.", "doubts": ["Some of these results are doubtful; see the notes after them."], "with_the_phonons'_scattering": "Its phonons weren't calculated, so its stability is unchecked too.", "Hall_coefficient_at_295_K_for_assumed_scattering_1e-10_m3_C": {"r²SCAN": {"equal_mean_free_paths": {"field along a": 0.711, "field along c": -36.1, "mean": -11.6}, "equal_relaxation_times": {"field along a": -1.14, "field along c": -28.5, "mean": -10.3}}, "PBEsol": {"equal_mean_free_paths": {"field along a": -0.188, "field along c": -36.5, "mean": -12.3}, "equal_relaxation_times": {"field along a": -1.52, "field along c": -27.1, "mean": -10.0}}, "LAK": {"equal_mean_free_paths": {"field along a": 0.522, "field along c": -34.6, "mean": -11.2}, "equal_relaxation_times": {"field along a": -1.78, "field along c": -28.6, "mean": -10.7}}, "HSE06": {"equal_mean_free_paths": {"field along a": 0.195, "field along c": -38.9, "mean": -12.8}, "equal_relaxation_times": {"field along a": -2.1, "field along c": -28.9, "mean": -11.0}}, "r²SCAN with spin–orbit coupling": {"equal_mean_free_paths": {"field along a": -0.392, "field along c": -39.8, "mean": -13.5}, "equal_relaxation_times": {"field along a": -0.309, "field along c": -28.6, "mean": -9.73}}}, "its_mean_for_equal_paths": {"sign": "All 5 methods with a value have it negative, though they share that assumption.", "range_across_methods_1e-10_m3_C": 2.3, "as_percent_of_their_mean_size": 19.0}, "from_that_mean": {"r²SCAN": {"sign": "as of electrons", "Hall_density_1e22_per_cm3": 0.539, "Hall_density_per_atom": 0.17, "Hall_mobility_for_each_nm_of_path_cm2_V_s": 2.31}, "PBEsol": {"sign": "as of electrons", "Hall_density_1e22_per_cm3": 0.508, "Hall_density_per_atom": 0.161, "Hall_mobility_for_each_nm_of_path_cm2_V_s": 2.47}, "LAK": {"sign": "as of electrons", "Hall_density_1e22_per_cm3": 0.558, "Hall_density_per_atom": 0.176, "Hall_mobility_for_each_nm_of_path_cm2_V_s": 2.24}, "HSE06": {"sign": "as of electrons", "Hall_density_1e22_per_cm3": 0.486, "Hall_density_per_atom": 0.154, "Hall_mobility_for_each_nm_of_path_cm2_V_s": 2.44}, "r²SCAN with spin–orbit coupling": {"sign": "as of electrons", "Hall_density_1e22_per_cm3": 0.461, "Hall_density_per_atom": 0.146, "Hall_mobility_for_each_nm_of_path_cm2_V_s": 2.54}}, "by_band_in_r²SCAN_for_equal_paths": {"about": "The bands near the Fermi level, upwards in energy, but for those with next to no part. Two that a screw axis sticks together on a face of the zone count as one.", "bands": [{"percent_of_the_conductivity": 82.1, "part_of_the_mean_Hall_coefficient_1e-10_m3_C": 0.897}, {"percent_of_the_conductivity": 12.3, "part_of_the_mean_Hall_coefficient_1e-10_m3_C": -7.23}, {"percent_of_the_conductivity": 5.6, "part_of_the_mean_Hall_coefficient_1e-10_m3_C": -5.24}]}, "magnetoresistance": {"about": "The rise of the resistivity in a field, in % and to no finer than 0.001, for equal paths. It depends only on the field times the path. A mean is over fields and currents along x, y and z. These values have no lab check.", "transverse_mean": {"r²SCAN": {"100 T nm": 1.4, "1000 T nm": 37.0}, "PBEsol": {"100 T nm": 1.6, "1000 T nm": 38.0}, "LAK": {"100 T nm": 1.4, "1000 T nm": 37.0}, "HSE06": {"100 T nm": 1.5, "1000 T nm": 37.0}, "r²SCAN with spin–orbit coupling": {"100 T nm": 1.0, "1000 T nm": 32.0}}, "longitudinal_mean": {"r²SCAN": {"100 T nm": 1.0, "1000 T nm": 31.0}, "PBEsol": {"100 T nm": 1.2, "1000 T nm": 32.0}, "LAK": {"100 T nm": 1.1, "1000 T nm": 32.0}, "HSE06": {"100 T nm": 1.1, "1000 T nm": 32.0}, "r²SCAN with spin–orbit coupling": {"100 T nm": 0.79, "1000 T nm": 27.0}}, "in_r²SCAN_at_100_T_nm": {"field along x": {"current along x": 1.3, "current along y": 2.2, "current along z": 0.89}, "field along y": {"current along x": 2.2, "current along y": 1.2, "current along z": 0.88}, "field along z": {"current along x": 1.2, "current along y": 1.2, "current along z": 0.61}}}, "Fermi_surface": {"r²SCAN": {"rho_lambda_1e-16_ohm_m2": {"along a": 65.3, "along c": 34.2, "mean": 50.1}, "mean_speed_1e5_m_s": 5.56, "ballistic_conductance_1e15_S_m2": {"(0001)": 0.192, "(10-10)": 0.129, "(11-20)": 0.125, "(10-11)": 0.133}}, "PBEsol": {"rho_lambda_1e-16_ohm_m2": {"along a": 64.7, "along c": 34.1, "mean": 49.8}, "mean_speed_1e5_m_s": 5.5, "ballistic_conductance_1e15_S_m2": {"(0001)": 0.19, "(10-10)": 0.13, "(11-20)": 0.126, "(10-11)": 0.134}}, "LAK": {"rho_lambda_1e-16_ohm_m2": {"along a": 65.2, "along c": 34.2, "mean": 50.0}, "mean_speed_1e5_m_s": 5.44, "ballistic_conductance_1e15_S_m2": {"(0001)": 0.193, "(10-10)": 0.129, "(11-20)": 0.126, "(10-11)": 0.133}}, "HSE06": {"rho_lambda_1e-16_ohm_m2": {"along a": 71.5, "along c": 34.4, "mean": 52.6}, "mean_speed_1e5_m_s": 6.08, "ballistic_conductance_1e15_S_m2": {"(0001)": 0.188, "(10-10)": 0.12, "(11-20)": 0.117, "(10-11)": 0.124}}, "r²SCAN with spin–orbit coupling": {"rho_lambda_1e-16_ohm_m2": {"along a": 70.0, "along c": 36.0, "mean": 53.2}, "mean_speed_1e5_m_s": 5.4, "ballistic_conductance_1e15_S_m2": {"(0001)": 0.181, "(10-10)": 0.12, "(11-20)": 0.117, "(10-11)": 0.125}}}, "at_0_K": {"Hall_coefficient_1e-10_m3_C": {"r²SCAN": {"equal_mean_free_paths": {"field along a": 1.3, "field along c": -37.1, "mean": -11.5}, "equal_relaxation_times": {"field along a": -0.989, "field along c": -29.1, "mean": -10.4}}, "PBEsol": {"equal_mean_free_paths": {"field along a": 0.119, "field along c": -37.1, "mean": -12.3}, "equal_relaxation_times": {"field along a": -1.48, "field along c": -27.8, "mean": -10.2}}, "LAK": {"equal_mean_free_paths": {"field along a": 1.5, "field along c": -35.2, "mean": -10.7}, "equal_relaxation_times": {"field along a": -1.56, "field along c": -29.1, "mean": -10.7}}, "HSE06": {"equal_mean_free_paths": {"field along a": 0.598, "field along c": -40.0, "mean": -12.9}, "equal_relaxation_times": {"field along a": -1.96, "field along c": -29.4, "mean": -11.1}}, "r²SCAN with spin–orbit coupling": {"equal_mean_free_paths": {"field along a": -0.023, "field along c": -42.1, "mean": -14.1}, "equal_relaxation_times": {"field along a": -0.178, "field along c": -29.0, "mean": -9.79}}}, "largest_change_of_a_component_with_finer_meshes_and_sheets_in_r²SCAN": {"equal_mean_free_paths": {"1e-10_m3_C": 0.03, "percent_of_the_largest_component": 0.1}, "equal_relaxation_times": {"1e-10_m3_C": 0.037, "percent_of_the_largest_component": 0.1}}}, "copper_calculated_likewise": {"Hall_coefficient_at_295_K_1e-10_m3_C": {"with_the_phonons'_scattering": {"r²SCAN": -0.399, "PBEsol": -0.389, "RPBE": -0.477}, "equal_mean_free_paths": {"r²SCAN": -0.357, "PBEsol": -0.358, "LAK": -0.35, "HSE06": -0.375}, "equal_relaxation_times": {"r²SCAN": -0.452, "PBEsol": -0.453, "LAK": -0.444, "HSE06": -0.472}}, "transverse_magnetoresistance_at_100_T_nm_percent": {"r²SCAN": 0.027, "PBEsol": 0.027, "LAK": 0.027, "HSE06": 0.028}}, "structure_in_r²SCAN": {"conventional_cell": {"lengths_A": [6.9321, 6.9321, 29.6148], "angles_deg": [90.0, 90.0, 120.0]}, "primitive_vectors_A": [[3.466, 2.0011, 9.8716], [-3.466, 2.0011, 9.8716], [0.0, -4.0022, 9.8716]], "fractional_sites": [["Cs", 0.1865, 0.1865, 0.1865], ["Cs", 0.8135, 0.8135, 0.8135], ["Cs", 0.315, 0.315, 0.315], ["Cs", 0.685, 0.685, 0.685], ["Au", 0.0, 0.0, 0.0], ["Au", 0.2117, 0.8055, 0.2117], ["Au", 0.2117, 0.2117, 0.8055], ["Au", 0.8055, 0.2117, 0.2117], ["Au", 0.7883, 0.1945, 0.7883], ["Au", 0.1945, 0.7883, 0.7883], ["Au", 0.7883, 0.7883, 0.1945], ["Sn", 0.4495, 0.4495, 0.4495], ["Sn", 0.5505, 0.5505, 0.5505]]}, "notes_on_the_results": {"doubts": ["For a field along at least one axis, the Hall coefficient's sign depends on the scattering."]}, "run_times": ["r²SCAN relaxation of the crystal, with a search for lower electronic states, in our DFT code (13 atoms): 189 s on 32 vCPUs (AMD EPYC).", "r²SCAN Fermi sheets at 295 K, with their orbits in a magnetic field, in our DFT code (13 atoms): 220 s on 16 vCPUs (Intel Xeon).", "r²SCAN Fermi sheets at 0 K, with their orbits in a magnetic field, in our DFT code, 2 runs (13 atoms): 56 to 65 s each on 16 vCPUs (AMD EPYC, Intel Xeon).", "PBEsol Fermi sheets at 295 K, with their orbits in a magnetic field, in our DFT code (13 atoms): 58 s on 16 vCPUs (AMD EPYC).", "PBEsol Fermi sheets at 0 K, with their orbits in a magnetic field, in our DFT code (13 atoms): 65 s on 16 vCPUs (Intel Xeon).", "LAK Fermi sheets at 295 K, with their orbits in a magnetic field, in our DFT code (13 atoms): 168 s on 16 vCPUs (Intel Xeon).", "LAK Fermi sheets at 0 K, with their orbits in a magnetic field, in our DFT code (13 atoms): 81 s on 16 vCPUs (Intel Xeon).", "HSE06 Fermi sheets at 295 K, with their orbits in a magnetic field, in our DFT code (13 atoms): 451 s on 16 vCPUs (Intel Xeon).", "HSE06 Fermi sheets at 0 K, with their orbits in a magnetic field, in our DFT code (13 atoms): 369 s on 16 vCPUs (AMD EPYC 9755).", "r²SCAN with spin–orbit coupling Fermi sheets at 295 K, with their orbits in a magnetic field, in our DFT code (13 atoms): 282 s on 16 vCPUs (Intel Xeon).", "r²SCAN with spin–orbit coupling Fermi sheets at 0 K, with their orbits in a magnetic field, in our DFT code (13 atoms): 153 s on 16 vCPUs (AMD EPYC)."]}